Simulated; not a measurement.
{"formula": "MgRh2Bi", "space_group": "P4/mmm", "property": "plasma frequency and Fermi velocity", "method": {"name": "r²SCAN", "program": "The DFT code and BoltzTraP2 26.3.1", "known_error": "In our tests on 28 metals, its plasma frequencies missed the measured ones by 13% in the median and were mostly too high, most of all in the magnets Fe and FeSn, at 1.7 and 2.6 times the measured."}, "notes": ["BoltzTraP2 interpolated the bands from 684 irreducible k-points. The sums over the Fermi surface are at 300 K, without spin–orbit coupling. The plasma frequency is Drude's, unscreened. All electrons are taken to have one mean free path λ, which isn't calculated. Correlations that make electrons heavier are left out."], "values": {"plasma_frequency_eV": 5.63, "rms_fermi_velocity_1e5_m_per_s": 8.13, "resistivity_times_mean_free_path_1e-16_ohm_m2": 13.5, "lowest_plasma_frequency_eV": 4.47, "highest_plasma_frequency_eV": 7.41, "resistivity_times_mean_free_path_along_best_axis_1e-16_ohm_m2": 7.87, "resistivity_times_mean_free_path_along_worst_axis_1e-16_ohm_m2": 20.9}, "structure": {"cell": {"a": 4.313, "c": 3.615}, "sites": [["Mg", "1a", 0, 0, 0], ["Rh", "2e", 0, 0.5, 0.5], ["Bi", "1c", 0.5, 0.5, 0]], "relaxed_in": "r²SCAN", "starting_structure": "a calculated one from the Alexandria database"}, "ground_state": {"method": "r²SCAN", "program": "dft", "energy_above_hull_meV_per_atom": 90, "magnetic_order": "none"}, "notes_on_the_results": {"notes": ["The plasma frequency is 4.47 eV in the ab plane and 7.41 along c, with a root mean square of 5.63. On their own k-mesh, these sums have 0.31 states per eV and atom at the Fermi level.", "The resistivity times λ is 20.9 × 10⁻¹⁶ Ω m² in the ab plane and 7.87 along c, with a harmonic mean of 13.5."]}, "run_times": {"this_property": ["r²SCAN single point with band energies, 5 runs (4 atoms, 686 k-points): from 11 s (bands at 115 k-points) to 22 s (bands at 320 k-points) on 4 vCPUs (Intel Xeon), summing to 90 s.", "BoltzTraP2, band interpolation and Boltzmann transport, 3 runs (4 atoms, 4 bands): from 10 s (115 irreducible k-points) to 13 s (273 irreducible k-points) on 4 vCPUs (AMD EPYC), summing to 35 s.", "Together these used 8.3 vCPU-minutes."]}}